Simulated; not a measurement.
{"formula": "CsMo(SO4)2", "space_group": "P-3", "property": "refractive index and optical absorption", "method": {"name": "r²SCAN+U by independent particles, moved to HSE06's gap, without excitons, local fields, phonons or spin–orbit coupling", "program": "dft", "known_error": "We have no test on magnets, and in our tests on 54 other crystals with direct gaps over 1.2 eV, it missed the refractive index measured below the gap by 3% on average."}, "notes": ["In a magnet one shift for all transitions is crude, and those within an ion's own shell, which colour many such crystals, are missing.", "The onsets share the error of HSE06's gap. In our one test on a magnet of a 4d or 5d metal HSE06's gap was about 2 eV wider than the measured one, and in 44 magnetic insulators of 3d metals it missed by 0.7 eV on average.", "Coordinates of k are in the reciprocal axes of the conventional cell.", "The remaining notes are on the crystal's structure and ground state.", "The gap in r²SCAN+U may be too narrow, but a U on Mo or W can also open a gap in a crystal that is really a metal.", "r²SCAN+U can choose the wrong magnetic order, or give one to a crystal that really has none."], "caution": "Some of these results are doubtful; see the notes after them.", "structure": {"cell": {"a": 4.967, "c": 8.938}, "sites": [["Cs", "1a", 0, 0, 0], ["Mo", "1b", 0, 0, 0.5], ["S", "2d", "1/3", "2/3", 0.3014], ["O", "2d", "1/3", "2/3", 0.139], ["O", "6g", 0.0683, 0.3701, 0.3576]], "relaxed_in": "r²SCAN+U (U = 2.7 eV on Mo)", "starting_structure": "a calculated one from the Alexandria database"}, "values": {"refractive_index_at_long_wavelengths": 1.67, "electronic_permittivity": 2.8, "refractive_index_at_589_nm": 1.69, "refractive_index_at_589_nm_by_polarisation": {"across c": 1.69, "along c": 1.7}, "birefringence_at_long_wavelengths": 0.006, "birefringence_at_589_nm": 0.006, "abbe_number": 47, "onset_of_direct_absorption_at_1_per_μm_eV": 4.77, "onset_above_band_gap_eV": 0.82, "onset_of_direct_absorption_at_10_per_μm_eV": 6.19, "direct_absorption_at_589_nm_per_μm": 0, "efficiency_of_an_ideal_solar_cell_0.5_μm_thick_by_direct_absorption_percent": 0.0}, "ground_state": {"method": "r²SCAN+U", "program": "dft", "energy_above_hull_meV_per_atom": 0, "magnetic_order": "ferromagnetic", "kind_of_order_is_decided_in_this_method": false}, "notes_on_the_results": {"notes": ["Every transition is moved up by 0.22 eV, which makes the least direct gap 4.75 eV, as in HSE06. The band gap in HSE06 is 3.95 eV, and without a phonon or the flip of a spin nothing is absorbed between the two.", "The transition across r²SCAN+U's least direct gap, at a point near k = (0.24, 0.3, 0.48), is forbidden or nearly so: its Kane energy 2|p|²/m is under 0.01 eV. The first transition at that point whose mean Kane energy is 1 eV or more lies 1.69 eV higher.", "The polarisations' onsets lie close together: their spread, from where one reaches 1 per μm to where all do, is 0.03 eV.", "Up to 12 eV, the mean ε₂, smoothed by 0.1 eV, has 6 peaks, of which the lowest in energy and the most prominent are 0.37 at 5.2 eV, 2.5 at 6.4 eV, 1.5 at 7.3 eV and 2.0 at 8.2 eV.", "HSE06 can hold up moments and open a false gap in a compound of a 4d or 5d metal that is really a metal, as many ruthenates and molybdates are.", "The remaining notes are on the crystal's structure and ground state.", "The magnetic order is undecided, since the lowest states are too close to rank with confidence."]}, "run_times": {"this_property": ["HSE06 single point with band energies (12 atoms, 36 k-points, bands at 3 k-points, spin-polarised): 21 s on 16 vCPUs (AMD EPYC).", "PBEsol+U single point (12 atoms, 18 k-points, spin-polarised): 6 s on 4 vCPUs (Intel Xeon 6975P-C).", "HSE06 single point (12 atoms, 36 k-points, spin-polarised): 17 s on 16 vCPUs (Intel Xeon 6975P-C).", "r²SCAN+U single point with independent-particle optics (12 atoms, 288 k-points, 88 bands, k·p interpolation between the k-points, spin-polarised): 17 s on 16 vCPUs (AMD EPYC).", "r²SCAN+U single point with independent-particle optics (12 atoms, 288 k-points, 1 k-point for the optics, 30 empty bands, spin-polarised): 28 s on 16 vCPUs (Intel Xeon).", "Together these used 23 vCPU-minutes."]}}